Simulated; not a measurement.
{"formula": "MnMoO4", "space_group": "P2/c", "property": "relaxed structure and ground state", "method": {"name": "r²SCANh", "program": "dft", "in_general": "The crystal is relaxed with density functional theory in a plane-wave PAW code, using r²SCANh, a hybrid of r²SCAN with a tenth of exact exchange, with spin. DFT starts from a learned potential's guess (PET-MAD or PET-OMat) where that lies near the starting structure, and from the starting structure too where the guess goes far. A few collinear magnetic orders are tried wherever a moment survives, and the relaxation keeps the starting symmetry unless such an order lowers it. All this is at 0 K, for perfectly ordered crystals, without zero-point energy, spin–orbit coupling, a Hubbard U or long-range dispersion forces. Here r²SCAN relaxes each crystal first and searches its magnetic orders. r²SCANh then relaxes it again on a coarser k-mesh, and its energy is corrected to the usual mesh by the change that r²SCAN shows between the two. That leaves an error of about 2 meV per atom in an insulator, and up to 20 in a metal. Where both functionals give a crystal no moments and a gap of over 0.15 eV, and r²SCAN shows that the coarser mesh displaces its structure, that is corrected in the same way.", "caveats": ["This is the dense wolframite form. The usual form is in C2/m, and is calculated apart."]}, "structure": {"cell": {"a": 4.774, "b": 5.744, "c": 4.932, "beta": 90.55}, "sites": [["Mn", "2e", 0, 0.1874, 0.25], ["Mo", "2f", 0.5, 0.6873, 0.25], ["O", "4g", 0.2481, 0.124, 0.6008], ["O", "4g", 0.2864, 0.3964, 0.0535]], "relaxed_in": "r²SCANh", "starting_structure": "a calculated one from the Materials Project", "before_relaxation": {"space_group": "P2/c", "cell": {"a": 4.749, "b": 5.729, "c": 4.951, "beta": 90.59}, "sites": [["Mn", "2e", 0, 0.182, 0.25], ["Mo", "2f", 0.5, 0.6852, 0.25], ["O", "4g", 0.2451, 0.1232, 0.6006], ["O", "4g", 0.2846, 0.3942, 0.0577]]}}, "values": {"volume_Å3_per_atom": 11.27, "density_g_per_cm3": 5.28, "formation_energy_eV_per_atom": -2.168, "band_gap_eV": 2.24, "least_direct_gap_eV": 2.34, "magnetic_order": "antiferromagnetic", "net_spin_moment_μB_per_formula_unit": 0.0, "largest_atomic_spin_moment_μB": 4.09}, "notes_on_the_results": {"notes": ["Relaxed MnMoO₄: space group P2/c, 12 atoms in the primitive cell, 11.27 Å³ per atom, 5.28 g/cm³", "Neighbours: Mn has 6 O (2 at 2.07, 2 at 2.12 and 2 at 2.27 Å) [MnO₆ octahedron, angles 76 to 109°]. Mo has 6 O (2 at 1.77, 2 at 1.88 and 2 at 2.18 Å) [MoO₆ octahedron, uneven bonds, angles 73 to 105°]. O1 has 1 Mo at 1.77 Å and 2 Mn at 2.12 and 2.27 Å. O2 has 2 Mo at 1.88 and 2.18 Å and 1 Mn at 2.07 Å. The shortest Mo–Mo distance is 3.27 Å, Mn–Mn 3.27 Å and Mn–Mo 3.49 Å.", "Formation energy: −2.168 eV per atom, from antiferromagnetic δ-Mn (space group Im-3m, not its usual form), bcc Mo (space group Im-3m) and O₂ molecules.", "Magnetism: antiferromagnetic, with no net moment. Spins are parallel out to 4.36 Å, and opposed in all of the Mn–Mn pairs at 4.77 Å and in none at 4.93 Å. The spins form alternating (100) layers, 4.8 Å apart. The moments within atomic spheres, whose radii are about 0.4 of each atom's shortest bond and so grow with it, are Mn ±4.09 μB. r²SCAN searched the magnetic orders from 12 collinear starts, and its best with opposed spins was then relaxed in r²SCANh, as were parallel spins. In r²SCANh it lies 20 meV per Mn below them. In r²SCAN itself, the best order with opposed spins lies 35 meV per Mn below parallel spins.", "r²SCAN had relaxed the crystal to 11.17 Å³ per atom.", "Band gap (r²SCANh): 2.24 eV, indirect. The least direct gap is 2.34 eV. That is in the zone of the magnetic cell, which is twice as large as the crystal's primitive cell and folds its bands. On this structure r²SCAN's gap is 1.41 eV, and its least direct gap is 1.49 eV."]}, "run_times": {"this_calculation": ["r²SCAN single point, 21 runs (spin-polarised): from 6 s (12 atoms, 96 k-points, light settings) to 73 s (24 atoms, 144 k-points) on 4 vCPUs, summing to 7.6 min.", "r²SCAN single point, 2 runs (spin-polarised): 16 s (12 atoms, 300 k-points) and 23 s (24 atoms, 144 k-points) on 16 vCPUs.", "r²SCAN relaxation, 2 runs (spin-polarised): 39 s (24 atoms, 36 k-points, 6 steps) and 46 s (12 atoms, 72 k-points, 7 steps) on 4 vCPUs.", "r²SCAN relaxation (12 atoms, 150 k-points, spin-polarised, 2 steps): 3 s on one H100 GPU.", "r²SCANh single point, 2 runs (spin-polarised): 22 s (12 atoms, 48 k-points) and 59 s (24 atoms, 24 k-points) on 16 vCPUs (AMD EPYC).", "PBEsol+U single point, 2 runs (spin-polarised): 5 s (12 atoms, 3×3×3 k-mesh) and 9 s (24 atoms, 12 k-points) on 4 vCPUs (Intel Xeon 6975P-C).", "r²SCANh single point, 2 runs (spin-polarised): 1.8 min (12 atoms, 48 k-points) and 2.2 min (24 atoms, 24 k-points) on 16 vCPUs (AMD EPYC).", "r²SCANh relaxation, 2 runs (spin-polarised): 1.9 min (12 atoms, 48 k-points, 6 steps) and 3.8 min (24 atoms, 24 k-points, 7 steps) on 16 vCPUs (AMD EPYC).", "r²SCAN single point with band energies, 3 runs (24 atoms, 144 k-points, spin-polarised): from 17 s (bands at 35 k-points) to 23 s (bands at 50 k-points) on 16 vCPUs (AMD EPYC), summing to 61 s.", "r²SCANh single point with band energies (24 atoms, 30 k-points, bands at 5 k-points, spin-polarised): 70 s on 16 vCPUs (AMD EPYC).", "Together these used 4.3 vCPU-hours and 3 s of an H100."]}}